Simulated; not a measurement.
{"formula": "Y6RhAs2", "space_group": "P-62m", "property": "a calculation that gave no result", "of": {"calculation": "a calculation of field gradients", "settings": {"element": "As", "spin_orbit": false}}, "method": {"name": "a calculation of field gradients, for the crystal as relaxed in r²SCAN+rVV10", "program": "dft"}, "notes": ["The remaining notes are on the crystal's structure and ground state.", "r²SCAN+rVV10 can give a metal moments that are too large, or that the real one lacks, and can choose the wrong order."], "structure": {"cell": {"a": 7.964, "c": 4.063}, "sites": [["Y", "3f", 0.4096, 0, 0], ["Y", "3g", 0.7509, 0, 0.5], ["Rh", "1a", 0, 0, 0], ["As", "2d", "1/3", "2/3", 0.5]], "relaxed_in": "r²SCAN+rVV10", "starting_structure": "a calculated one from the Alexandria database"}, "ground_state": {"method": "r²SCAN+rVV10", "program": "dft", "energy_above_hull_meV_per_atom": 86, "magnetic_order": "ferromagnetic"}, "notes_on_the_results": {"notes": ["The electrons settled in another state when they were calculated again."]}, "run_times": {"this_calculation": ["r²SCAN+rVV10 single point with electric field gradients, 3 runs (9 atoms, spin-polarised): from 3.5 min (1,024 k-points) to 6.3 min (2,420 k-points) on 16 vCPUs (AMD EPYC), summing to 15 min."]}}